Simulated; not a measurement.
{"formula": "Zr3RhPd2Al3", "space_group": "P-62m", "property": "orbital make-up of the electronic states", "method": {"name": "r²SCAN, with Löwdin's projections of the states", "program": "our DFT code", "known_error": "In our tests on 61 crystals, our DFT code and VASP agreed within 0.05 eV on a centre and 1 point on a share nine times in ten, but another choice of orbitals often changes a share by 10 to 60% of itself, and typically moves a centre by 0.1 eV, or by 0.3 for an early metal's d and 0.7 for a metal's p."}, "notes": ["Our DFT code projects the states on free atoms' orbitals, made orthogonal by Löwdin's method, and our own script averages over energy, so counts and shares are approximate.", "A shell's centre is the mean energy of the middle 80% of its filled states, over all its element's atoms, and its marks are the means around their 10% and 90% points. Its count includes its share of the bonds, so a formally empty shell has one too.", "Energies are from the Fermi level, and states are counted down to −12 eV, or −17 for Zr 4d and Al 3p. A shell may have gaps between its marks, so its centre is a mean and needn't be a level. Weight in a distant band can pull a mark far out, and the centre too.", "Densities of states are of both spins, and are converged to about 5%, except beside narrow peaks and in dips. Those at the Fermi level are averaged over about 0.1 eV, so beside a steep edge they take in its tail.", "The rest of the states lies in shells that aren't named, such as most elements' outer s, or in no orbital, as between the atoms. Most metals' empty p shells aren't projected on, so their neighbours' counts and shares take in part of that weight."], "values": {"filled_shells": {"Zr 4d": {"electrons_per_atom": 2.9, "centre_eV": -2.31, "lower_mark_eV": -5.2, "upper_mark_eV": -0.3}, "Rh 4d": {"electrons_per_atom": 8.5, "centre_eV": -3.03, "lower_mark_eV": -4.7, "upper_mark_eV": -1.3}, "Pd 4d": {"electrons_per_atom": 9.1, "centre_eV": -4.12, "lower_mark_eV": -5.0, "upper_mark_eV": -2.9}, "Al 3p": {"electrons_per_atom": 2.3, "centre_eV": -2.81, "lower_mark_eV": -5.8, "upper_mark_eV": -0.4}}, "states_at_the_fermi_level_per_eV_per_atom": 0.56, "mean_states_per_eV_per_atom_in_ranges_from_the_fermi_level": {"−1.5 to 0 eV": 0.65, "−0.3 to 0 eV": 0.66, "0 to 0.3 eV": 0.56, "0 to 1.5 eV": 0.66}, "shares_at_the_fermi_level_percent": {"Zr 4d": 53, "Al 3p": 23, "Pd 4d": 7, "Rh 4d": 6, "the rest": 11}, "states_at_the_fermi_level_per_eV_per_atom_of_its_element": {"Zr 4d": 0.9, "Rh 4d": 0.3, "Pd 4d": 0.19, "Al 3p": 0.38}}, "structure": {"cell": {"a": 7.042, "c": 3.68}, "sites": [["Zr", "3f", 0.4058, 0, 0], ["Rh", "1a", 0, 0, 0], ["Pd", "2d", "1/3", "2/3", 0.5], ["Al", "3g", 0.7505, 0, 0.5]], "relaxed_in": "r²SCAN", "starting_structure": "a calculated one from the Open Quantum Materials Database"}, "ground_state": {"method": "r²SCAN", "program": "our DFT code", "energy_above_hull_meV_per_atom": 16, "magnetic_order": "none"}, "notes_on_the_results": {"notes": ["Within 1.5 eV of the Fermi level the density of states, per eV and atom and averaged over about 0.1 eV, is highest (1.23) at +1.20 eV. It stays above half of that from +1.02 to +1.48 eV. Within 1.5 eV of the Fermi level it is lowest (0.39) at the lower end of that range."]}, "run_times": {"this_property": ["Our DFT code, r²SCAN single point with density of states (9 atoms, 360 k-points, 2,178-point k-mesh for the density of states): 21 s on 16 vCPUs (AMD EPYC)."]}}